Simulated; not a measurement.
{"series": "AlH2Cl*, on the clean faces of conductors", "what_changes": "the face", "about": "These values are gathered from the members' own records, and the series may have further members that aren't given here. A pair of members is compared in the methods that have both. The methods disagree on it if two put it in opposite orders, each by more than any stated margin, and it's otherwise too close to tell if one is within that margin. Signs are counted likewise. A percentage is null where the mean size is within the margin. Agreement between methods doesn't show that they're right.", "quantities": [{"quantity": "the energy of AlH2Cl(g) → AlH2Cl*, in eV", "methods_and_checks": ["Plane-wave PAW DFT. rev-vdW-DF2 made the structures and vibrations, from starts that learned potentials proposed, and r²SCAN+rVV10, optB88-vdW and RPBE are single points on those structures. optB88-vdW is close kin to rev-vdW-DF2, so their agreement shows little, and RPBE has no dispersion, so it binds large fragments too weakly. A star marks what is adsorbed. Each fragment is alone in its cell on a clean face, where a film that grows is crowded and rough. Energies are electronic, with no zero-point energy unless they say so. Against 9 binding energies of H, O and small molecules on Ru, Rh and Ir, derived from measurements, the mean absolute error was 0.33 eV (29% of the mean size) in rev-vdW-DF2, 0.49 (43%) in r²SCAN+rVV10, 0.33 (29%) in optB88-vdW and 0.29 (25%) in RPBE. In rev-vdW-DF2, all of them were too strong. RPBE's error is mostly that of NH₃ and two alkanes, which it binds too weakly or not at all. In rev-vdW-DF2, 7 differences between them of over 0.2 eV (0.61 on average) were 25% off, and 100% had the right sign. So rev-vdW-DF2 missed our pass mark (0.2 eV and 25%, with differences under 50% off and 85% right in sign). Trends between faces are barely tested. No measured case had a halogen, a precursor or a large ligand, or was on Mo or a compound. In all 26 whole reactions that were checked against tabulated enthalpies (of metal halides, carbonyls and RuO₄), all four methods put the way from the gaseous precursor to the film too far uphill, by a mean 1.6 to 1.9 eV a molecule (47% to 57% of the mean size). Their spread doesn't show this error, and how it's shared among the steps is unknown."], "members": [{"member": "Al₃Sc(111)", "note": "In DFT 2 of its 6 starts didn't stay whole, and the lowest of those became AlHCl* + H*, so this minimum may be a high and short-lived one, whose energy is no guide to how strongly the face binds it.", "rev-vdW-DF2": -1.72, "r²SCAN+rVV10": -1.9, "optB88-vdW": -1.71, "RPBE": -1.22}, {"member": "Al₃Ta(110)", "rev-vdW-DF2": -2.11, "r²SCAN+rVV10": -2.39, "optB88-vdW": -2.06, "RPBE": -1.64}, {"member": "Al₃Ti(110)", "rev-vdW-DF2": -1.89, "r²SCAN+rVV10": -2.14, "optB88-vdW": -1.84, "RPBE": -1.42}, {"member": "CoAl(110)", "rev-vdW-DF2": -3.53, "r²SCAN+rVV10": -4.07, "optB88-vdW": -3.34, "RPBE": -2.95}, {"member": "Cu(111)", "rev-vdW-DF2": -1.62, "r²SCAN+rVV10": -2.11, "optB88-vdW": -1.53, "RPBE": -1.0}, {"member": "D0₂₃-ZrAl₃(110)", "rev-vdW-DF2": -2.14, "r²SCAN+rVV10": -2.4, "optB88-vdW": -2.09, "RPBE": -1.69}, {"member": "Ir(111)", "note": "It is 1.02 eV higher in rev-vdW-DF2 in the lowest pose found with no bond past the usual limit.", "rev-vdW-DF2": -4.12, "r²SCAN+rVV10": -4.77, "optB88-vdW": -3.97, "RPBE": -3.46}, {"member": "IrAl(110)", "rev-vdW-DF2": -3.61, "r²SCAN+rVV10": -4.21, "optB88-vdW": -3.4, "RPBE": -3.09}, {"member": "Mo(110)", "note": "In DFT 3 of its 4 starts didn't stay whole, and the lowest of those became AlCl* + 2 H*, so this minimum may be a high and short-lived one, whose energy is no guide to how strongly the face binds it.", "rev-vdW-DF2": -3.09, "r²SCAN+rVV10": -3.45, "optB88-vdW": -3.01, "RPBE": -2.58}, {"member": "NiAl(100)", "rev-vdW-DF2": -2.66, "r²SCAN+rVV10": -2.98, "optB88-vdW": -2.64, "RPBE": -2.2}, {"member": "NiAl(110)", "rev-vdW-DF2": -1.97, "r²SCAN+rVV10": -2.38, "optB88-vdW": -1.88, "RPBE": -1.42}, {"member": "Ni₂Al₃(10-11)", "rev-vdW-DF2": -2.32, "r²SCAN+rVV10": -2.48, "optB88-vdW": -2.36, "RPBE": -1.81}, {"member": "RhAl(110)", "rev-vdW-DF2": -3.14, "r²SCAN+rVV10": -3.63, "optB88-vdW": -2.94, "RPBE": -2.59}, {"member": "Ru(0001)", "rev-vdW-DF2": -3.59, "r²SCAN+rVV10": -4.09, "optB88-vdW": -3.44, "RPBE": -2.94}, {"member": "RuAl(100)", "rev-vdW-DF2": -2.43, "r²SCAN+rVV10": -2.7, "optB88-vdW": -2.41, "RPBE": -1.94}, {"member": "RuAl(110)", "rev-vdW-DF2": -3.84, "r²SCAN+rVV10": -4.35, "optB88-vdW": -3.66, "RPBE": -3.28}, {"member": "W(110)", "note": "In DFT 1 of its 4 starts didn't stay whole, and the lowest of those became AlHCl* + H*, so this minimum may be a high and short-lived one, whose energy is no guide to how strongly the face binds it.", "rev-vdW-DF2": -3.38, "r²SCAN+rVV10": -3.86, "optB88-vdW": -3.26, "RPBE": -2.89}, {"member": "γ-TiAl(110)", "note": "It is 0.14 eV higher in rev-vdW-DF2 in the lowest pose found with no bond past the usual limit.", "rev-vdW-DF2": -2.11, "r²SCAN+rVV10": -2.36, "optB88-vdW": -2.04, "RPBE": -1.58}, {"member": "η₂-CuAl(001)", "rev-vdW-DF2": -2.1, "r²SCAN+rVV10": -2.35, "optB88-vdW": -2.12, "RPBE": -1.63}, {"member": "θ-CuAl₂(001)", "rev-vdW-DF2": -1.77, "r²SCAN+rVV10": -2.08, "optB88-vdW": -1.73, "RPBE": -1.3}, {"member": "θ-CuAl₂(101)", "rev-vdW-DF2": -1.51, "r²SCAN+rVV10": -1.73, "optB88-vdW": -1.48, "RPBE": -1.04}], "agreement": {"margin": 0.05, "all methods but RPBE": {"on_each_member's_sign": {"agree": 21, "disagree": 0}, "on_each_pair's_order": {"agree": 190, "disagree": 2, "too_close_to_tell": 18}}, "all methods": {"on_each_member's_sign": {"agree": 21, "disagree": 0}, "on_each_pair's_order": {"agree": 189, "disagree": 2, "too_close_to_tell": 19}}, "r²SCAN+rVV10 against rev-vdW-DF2": {"on_each_member's_sign": {"agree": 21, "disagree": 0}, "on_each_pair's_order": {"agree": 193, "disagree": 1, "too_close_to_tell": 16}, "mean_difference": -0.37, "mean_absolute_difference_as_percent_of_the_mean_size": 14.2, "mean_absolute_difference_in_changes_between_members_as_percent_of_their_mean_size": 17.7}, "optB88-vdW against rev-vdW-DF2": {"on_each_member's_sign": {"agree": 21, "disagree": 0}, "on_each_pair's_order": {"agree": 198, "disagree": 0, "too_close_to_tell": 12}, "mean_difference": 0.0829, "mean_absolute_difference_as_percent_of_the_mean_size": 3.4, "mean_absolute_difference_in_changes_between_members_as_percent_of_their_mean_size": 9.0}, "RPBE against rev-vdW-DF2": {"on_each_member's_sign": {"agree": 21, "disagree": 0}, "on_each_pair's_order": {"agree": 197, "disagree": 0, "too_close_to_tell": 13}, "mean_difference": 0.523, "mean_absolute_difference_as_percent_of_the_mean_size": 20.1, "mean_absolute_difference_in_changes_between_members_as_percent_of_their_mean_size": 7.3}}}]}